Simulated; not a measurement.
{"formula": "TlBaLaBr6", "space_group": "P-31c", "property": "orbital make-up of the electronic states", "method": {"name": "r²SCAN+rVV10, with Löwdin's projections of the states", "program": "our DFT code", "known_error": "In our tests on 61 crystals, our DFT code and VASP agreed within 0.05 eV on a centre and 1 point on a share nine times in ten, but another choice of orbitals often changes a share by 10 to 60% of itself, and typically moves a centre by 0.1 eV, or by 0.3 for an early metal's d and 0.7 for a metal's p."}, "notes": ["Our DFT code projects the states on free atoms' orbitals, made orthogonal by Löwdin's method, and our own script averages over energy, so counts and shares are approximate.", "A shell's centre is the mean energy of the middle 80% of its filled states, over all its element's atoms, and its marks are the means around their 10% and 90% points. Its count includes its share of the bonds, so a formally empty shell has one too.", "The shares of the highest filled and the lowest empty state are means over any states that are degenerate with them. Those within 0.3 eV can differ, since a flatter band nearby can outweigh that state.", "The rest of the states lies in shells that aren't named, such as most elements' outer s, or in no orbital, as between the atoms. Most metals' empty p shells aren't projected on, so their neighbours' counts and shares take in part of that weight.", "The empty d shell of Ba is projected on for the shares, and not for the counts.", "The d shells of Ba and La are wide enough to take in part of the neighbours' states, so their weight in the filled states can be too high.", "The f shell of La is empty in the free atom, so its count is mixed in from other states, and its weight in the filled states depends much on the projection.", "r²SCAN puts the empty f levels of La too low, so their share of the lowest empty states can be too high.", "These states are calculated without spin–orbit coupling, which would split Ba 5p, Br 4p and Tl 6p.", "The remaining notes are on the crystal's structure and ground state.", "Without spin–orbit coupling, the gap in r²SCAN+rVV10 of a halide of Tl or Pb is typically about 10% too narrow.", "With spin–orbit coupling a gap in r²SCAN+rVV10 is usually too narrow, so it needn't be nearer the real one than the gap without."], "structure": {"cell": {"a": 8.082, "c": 12.892}, "sites": [["Tl", "2b", 0, 0, 0], ["Ba", "2c", "1/3", "2/3", 0.25], ["La", "2d", "2/3", "1/3", 0.25], ["Br", "12i", 0.0253, 0.3693, 0.6232]], "relaxed_in": "r²SCAN+rVV10", "starting_structure": "a calculated one from the Alexandria database"}, "values": {"filled_shells": {"Tl 6s": {"electrons_per_atom": 2.0, "centre_eV": -3.27, "lower_mark_eV": -4.3, "upper_mark_eV": -0.4}, "Tl 6p": {"electrons_per_atom": 0.8, "centre_eV": null, "lower_mark_eV": null, "upper_mark_eV": -1.4}, "Ba 5p": {"electrons_per_atom": 6.0, "centre_eV": -11.61, "lower_mark_eV": -12.3, "upper_mark_eV": -11.6}, "La 5d": {"electrons_per_atom": 1.6, "centre_eV": null, "lower_mark_eV": null, "upper_mark_eV": -1.3}, "La 4f": {"electrons_per_atom": 0.2, "centre_eV": -1.18, "lower_mark_eV": -1.8, "upper_mark_eV": -0.6}, "Br 4p": {"electrons_per_atom": 5.5, "centre_eV": -1.54, "lower_mark_eV": -2.4, "upper_mark_eV": -0.8}}, "shares_within_0.3_eV_of_the_valence_band_top_percent": {"Br 4p": 71, "Tl 6s": 25, "La 4f": 1, "La 5d": 1, "Ba 5d": 1, "the rest": 2}, "shares_within_0.3_eV_of_the_conduction_band_bottom_percent": {"La 4f": 95, "Br 4p": 1, "Ba 5d": 1, "Tl 6p": 1, "La 5d": 1, "the rest": 1}, "shares_of_the_highest_filled_state_percent": {"Br 4p": 72, "Tl 6s": 26, "La 4f": 1, "the rest": 1}, "shares_of_the_lowest_empty_state_percent": {"La 4f": 95, "Ba 5d": 3, "Tl 6p": 1, "La 5d": 1, "the rest": 1}}, "ground_state": {"method": "r²SCAN+rVV10", "program": "our DFT code", "energy_above_hull_meV_per_atom": 116, "magnetic_order": "none"}, "notes_on_the_results": {"notes": ["Part of Tl 6p lies far down, among the s bands, which pull its lower mark down to −13.8 eV, and can pull its centre too, which comes out at −4.10 eV, so neither is given as a value.", "Part of La 5d lies far down, among the s bands, which pull its lower mark down to −13.3 eV, and can pull its centre too, which comes out at −3.09 eV, so neither is given as a value.", "Energies are from the valence-band top, and states are counted down to −12 eV, or −17 for Tl 6s, Tl 6p, Ba 5p, La 5d and Br 4p. A shell may have gaps between its marks, so its centre is a mean and needn't be a level. Weight in a distant band can pull a mark far out, and the centre too.", "The highest energy at which Ba 5p holds most of the states is −11.57 eV, and the next band begins 1.75 eV above that."]}, "run_times": {"this_property": ["Our DFT code, r²SCAN+rVV10 single point with density of states, 2 runs (18 atoms, 48 k-points, 320-point k-mesh for the density of states): 48 to 51 s each on 16 vCPUs (Intel Xeon).", "Of these, the runs added for the analysis of the shells (methods run: r²SCAN+rVV10) used 13 vCPU-minutes.", "Of these, the runs added for the analysis of the band edges (methods run: r²SCAN+rVV10) used 14 vCPU-minutes.", "A calculation may also rest on runs that weren't added for it."]}}